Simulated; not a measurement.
{"material": "amorphous Y₃₃Ti₂₈Si₂₀Ta₁₉ oxide", "family": "amorphous high-κ oxides", "design": {"base": "Y", "second": "Ti", "second_percent": 28, "third": "Si", "third_percent": 20, "fourth": "Ta", "fourth_percent": 19, "nitrogen": 0}, "nominal_atomic_percent": {"O": 65.87, "Si": 6.83, "Ta": 6.48, "Ti": 9.56, "Y": 11.26}, "method": "The learned potential PET-MAD-S 1.6 cooled 6 melts of about 102 atoms (starting temperature 3400 to 3800 K) at 74 to 83 K/ps, with its pressure corrected to DFT's, to 45% of their starting temperature, and then to 300 K in a few ps. r²SCAN+rVV10 then relaxed each glass's atoms and volume at 0 K. Springs kept the hot anions from pairing. So fast a quench leaves more disorder than a real glass has, and the composition may really crystallise or unmix. VASP then calculated the cells in r²SCAN+rVV10 at one k-point, without spin. A cell counts as relaxed if no force is over 0.15 eV/Å. A learned potential proposes how the ions follow a strain or a field, and directions in which it slides are pinned. That can leave one cell's modulus a fifth too high. The moduli are Voigt's averages, an upper bound. Neighbours are counted within 1.32 times the cation's usual distance to its three nearest anions, and their means are over the cations. The mean bond length averages each kind of bond's median. The formation energy is from the elements' crystals and molecules, whose runs had their own cutoff and k-meshes, with no correction. The electrons' responses are plain r²SCAN's. The spectrum is of independent electrons on a finer mesh, with the empty bands raised by HSE06's shift. Tauc's line is fitted where α is 30,000 to 200,000 per cm, and no gap is given where it ends well below the cells' lowest transitions. The index is at 633 nm, from ε∞ in a finite field, with that spectrum's dispersion.", "check_against_measurements": {"summary": "Against measurements on dense films and bulk glasses of oxides and oxynitrides, this method's mean error, and its root-mean-square error in a change, were: density 1% low and 5% (45 cases); Young's modulus 18% low and 21% (29 cases); index 1% high and 3% (34 cases); dielectric constant κ 3% low and 37% (76 cases); Tauc gap 13% low and 23% (31 cases, and 1 with no value). Over amorphous materials of all sorts, they were 1% high and 2% for 50 bond lengths, and 1% high and 13% for 53 coordination numbers. No formation energy or thermal conductivity was compared.", "properties": {"density": {"bar": "met", "least_change_taken_as_resolved": "12%"}, "Young's modulus": {"bar": "missed, with an error in a change of 21% (23% among films), against a bar of 11% and 64% for predicting no change", "least_change_taken_as_resolved": "26%"}, "refractive index": {"bar": "missed, with an error in a change of 4.1% among films, against a bar of 3.5% and 19% for predicting no change", "least_change_taken_as_resolved": "7%"}, "dielectric constant κ": {"bar": "missed, with an error in a change of 37% (45% among films), against a bar of 15% and 90% for predicting no change", "least_change_taken_as_resolved": "57%"}, "Tauc gap": {"bar": "missed, with an error in a change of 23%, against a bar of 9% and 39% for predicting no change", "least_change_taken_as_resolved": "26%"}, "mean bond length": {"bar": "missed, with an error in a change of 2.7% among films, against a bar of 2% and 22% for predicting no change", "least_change_taken_as_resolved": "4%"}, "mean coordination number": {"bar": "missed, with an error in a change of 13% (15% among films), against a bar of 10% and 69% for predicting no change", "least_change_taken_as_resolved": "17%"}}}, "density_g_per_cm3": {"mean": 5.022, "standard_error": 0.074, "cells": 6}, "youngs_modulus_gpa": {"mean": 96.74, "standard_error": 6.605, "cells": 6}, "refractive_index": {"mean": 1.998, "standard_error": 0.007, "cells": 4}, "static_dielectric_constant": {"mean": 17.358, "standard_error": 1.54, "cells": 4}, "tauc_gap_ev": {"mean": 4.502, "standard_error": 0.02, "cells": 4}, "mean_coordination": {"mean": 5.673, "standard_error": 0.058, "cells": 6}, "mean_bond_length_angstrom": {"mean": 2.053, "standard_error": 0.004, "cells": 6}, "formation_energy_ev_per_atom": {"mean": -3.371, "standard_error": 0.007, "cells": 6}, "reuss_lower_bound_on_youngs_modulus_gpa": 86.174, "neighbours": {"O": {"Si": {"number": 0.419, "median_distance_angstrom": 1.63}, "Ta": {"number": 0.559, "median_distance_angstrom": 1.977}, "Ti": {"number": 0.786, "median_distance_angstrom": 1.931}, "Y": {"number": 1.18, "median_distance_angstrom": 2.321}}, "Si": {"O": {"number": 4.0, "median_distance_angstrom": 1.63}}, "Ta": {"O": {"number": 5.744, "median_distance_angstrom": 1.977}}, "Ti": {"O": {"number": 5.431, "median_distance_angstrom": 1.931}}, "Y": {"O": {"number": 6.855, "median_distance_angstrom": 2.321}}}, "spectrum": {"note": "Near and below the gap it includes the defect states that so fast a quench leaves.", "photon_energy_ev": [3.5, 4.0, 4.5, 5.0, 5.5, 6.0, 6.5, 7.0, 7.5], "epsilon_2": [0.0, 0.0, 0.023, 0.43, 1.459, 2.48, 3.052, 3.497, 3.965]}, "notes_on_the_results": {"remarks": ["HSE06's highest filled and lowest empty levels at Γ, which may be a defect's, lie 4.39, 4.57, 4.42, 4.19 eV apart in the cells. It puts the six levels on each side of the gap 1.23 eV further apart, on average, than r²SCAN does.", "Tauc's line is fitted to the cells' mean r²SCAN spectrum of independent electrons, raised by that much, where α is 30,000 to 200,000 cm⁻¹. α first reaches 10,000 cm⁻¹ at 4.70 eV and 100,000 cm⁻¹ at 5.30 eV.", "The cells' own indices are 1.986, 2.004, 1.989, 2.014, and those cells' mean density is 4.945 g/cm³."]}, "run_times": ["melt and quench on the learned potential PET-MAD-S 1.6 (with VASP's single points, to correct its pressure), 6 runs (100 to 103 atoms): 3,450 to 9,964 s each on 4 vCPUs (AMD EPYC, Intel Xeon).", "r²SCAN+rVV10 relaxation in VASP, 6 runs (100 to 103 atoms): 294 to 2,612 s each on 16 vCPUs (AMD EPYC, Intel Xeon).", "r²SCAN response to a field in VASP, 4 runs (100 to 103 atoms): 850 to 1,352 s each on 16 vCPUs (AMD EPYC, Intel Xeon).", "r²SCAN+rVV10 force constants in VASP, 4 runs (100 to 103 atoms): 490 to 930 s each on 16 vCPUs (AMD EPYC, Intel Xeon).", "r²SCAN+rVV10 elastic constants in VASP, 6 runs (100 to 103 atoms): 625 to 939 s each on 16 vCPUs (AMD EPYC, Intel Xeon).", "HSE06 levels in VASP, 4 runs (100 to 103 atoms): 167 to 465 s each on 16 vCPUs (AMD EPYC).", "r²SCAN optical spectrum in VASP, 4 runs (100 to 103 atoms): 505 to 1,549 s each on 16 vCPUs (AMD EPYC, Intel Xeon)."]}